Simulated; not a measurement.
{"formula": "Mn2FeF6", "space_group": "P4_2/mnm", "property": "lattice thermal conductivity", "of": {"temperature_K": 600}, "method": {"name": "the phonons' Boltzmann equation with three-phonon, four-phonon and isotope scattering but none by spins, and wave-like tunnelling between branches, on forces from r²SCAN+U", "program": "The DFT code, phono3py 4.13 and FourPhonon 1.3, with our own scripts for the force constants", "known_error": "In our tests near 300 K, some in PBEsol, crystals that were too anharmonic for this method or had imaginary modes came out at 0.3 to 4 times the measured value."}, "notes": ["The crystal is taken as perfectly ordered, and any mixing of its elements on one kind of site, as in a solid solution, would usually lower the conductivity, and greatly if their masses differ widely.", "The forces are those of the antiferromagnetic state that was calculated, at 0 K. Heat that the spins carry is left out, and so is their scattering of phonons. That scattering would lower the lattice's part, above all where the spins are disordered. In our test at 300 K, MnF₂, MnO and MnTe, and NiO and Fe₂O₃ with a U, came out at 0.7 to 1.4 times their measured conductivities, but Cr₂O₃ at 3.4 times.", "An element's sites are numbered in the order in which the structure lists them.", "Wavevectors q are in the reciprocal axes of the conventional cell.", "The remaining notes are on the crystal's structure and ground state.", "In our tests on five chlorides and bromides, the gap in r²SCAN with a U was up to 1.5 eV too narrow. We have tested no fluoride, whose gap may be several eV too narrow.", "r²SCAN+U can choose the wrong magnetic order, or give one to a crystal that really has none."], "caution": "Some of these results are doubtful; see the notes after them.", "values": {"conductivity_W_per_m_K": null}, "structure": {"cell": {"a": 4.828, "c": 9.951}, "sites": [["Mn", "4e", 0, 0, 0.3331], ["Fe", "2a", 0, 0, 0], ["F", "4f", 0.2975, 0.2975, 0], ["F", "8j", 0.3058, 0.3058, 0.3345]], "relaxed_in": "r²SCAN+U (U = 1.7 eV on Mn and 2.5 eV on Fe)", "starting_structure": "a calculated one from the Alexandria database"}, "ground_state": {"method": "r²SCAN+U", "program": "dft", "energy_above_hull_meV_per_atom": 2, "magnetic_order": "antiferromagnetic"}, "notes_on_the_results": {"notes": ["The conductivity isn't settled, since in displacements as large as thermal motion's at 600 K the cubic forces are 33.8% of the harmonic ones, and we trust force constants of the lattice at rest only up to 30%. The fitted force constants give no imaginary phonon.", "Its phonons' widths are on average 8.6% of their frequencies, where we trust this perturbation theory only up to 8%. The solution itself came to 2.89 W/(m K), as a mean over directions. That and the figures below may be far off, and count as no values. In our tests, crystals that were too anharmonic mostly came out at 0.4 to 0.9 times their measured conductivities, but CuI at 4 times. The force constants were fitted to the forces in 66 randomly displaced supercells, with Born charges found by perturbation theory with PBEsol+U, on the crystal as relaxed in that, with a U of 3.5 eV on Fe and 3.9 eV on Mn.", "By direction, the solution came to 2.60 W/(m K) in the plane of a and b, and 3.46 along c.", "The heat capacity is 3.11 MJ/(m³ K). In displacements as large as classical thermal motion's, the cubic forces are 34% of the harmonic ones. The strongest bonds set that figure, which says little of a loosely held atom. Over all the modes, most of which carry little heat, the phonons' widths are on average 8.6% of their frequencies. Four-phonon collisions make 26% of the scattering of those that carry the heat.", "Half of the heat is carried by phonons below 78 cm⁻¹, and nine tenths below 195, in a spectrum that reaches 502. Half is carried by free paths of over 5.1 nm, in modes that hold 2.1% of the heat capacity. Half is carried by phonons that are faster than 2.7 km/s, and half by those that live longer than 1.5 ps. These medians follow whichever modes still carry the heat, so more scattering can raise them.", "By frequency, in steps of 50 cm⁻¹ from zero, the shares of the heat are 31, 33, 15, 11, 4 and 3%, with 3% above 300. By branch, counted from the lowest at each wavevector, the first 6 carry 23, 17, 11, 4, 4 and 2%, and the other 48 together 38%.", "These are the 8 modes with the largest shares of the heat on this mesh of 405 wavevectors, each with its number of equivalent wavevectors, its frequency, speed and lifetime, and their joint share: branch 1 at q = (1/9, 0, 1/5), ×8, 26 cm⁻¹, 2.6 km/s, 19 ps, 3.4%; branch 3 at q = (0, 0, 1/5), ×2, 43 cm⁻¹, 6.4 km/s, 11 ps, 3.0%; branch 3 at q = (1/9, 0, 0), ×4, 40 cm⁻¹, 5.1 km/s, 6.3 ps, 2.7%; branch 2 at q = (1/9, 0, 1/5), ×8, 37 cm⁻¹, 3.7 km/s, 6.1 ps, 2.2%; branch 1 at q = (1/9, 0, 0), ×4, 21 cm⁻¹, 2.7 km/s, 18 ps, 2.1%; branch 2 at q = (1/9, 0, 0), ×4, 33 cm⁻¹, 4.2 km/s, 7.5 ps, 2.1%; branch 1 at q = (2/9, 1/9, 0), ×8, 43 cm⁻¹, 5.1 km/s, 4.0 ps, 2.1%; branch 1 at q = (2/9, 1/9, 1/5), ×16, 42 cm⁻¹, 3.2 km/s, 5.0 ps, 2.0%. The modes nearest Γ also stand for the longer waves that the mesh misses, so their shares, and those of the lowest frequencies, depend on the mesh. The four-phonon rates are sampled at random, so the lifetime and share of a mode that is scattered mostly that way can be far off.", "It would be 30% higher without four-phonon scattering, the same with one isotope of each element, and the same by relaxation times. Tunnelling between modes gives 27% of it, or 0.79 W/(m K), which is left out of the shares of the heat above. Our own correction for the longest sound waves, which phono3py's mesh samples poorly, gives 7% of the conductivity. In grains of 100 nm, whose walls scatter every phonon, it is 2.65 W/(m K), or 92% as much. That includes 0.79 W/(m K) of tunnelling, which was calculated again with the walls' scattering added to the modes' widths. Of the heat in those grains, tunnelling aside, half is carried below 81 cm⁻¹ and nine tenths below 206, and the lowest three branches carry 47%. With tunnelling, the conductivity within such a grain is 2.39 W/(m K) along a, 2.39 along b and 3.17 along c. Tunnelling isn't calculated again for the mean values without four-phonon scattering and with one isotope of each element, but is held at 0.79 W/(m K).", "By the fitted force constants, the lowest optical mode at Γ is 51 cm⁻¹, moving the atoms mostly perpendicular to c, with 100% of its kinetic energy on F (71% on F2 and 29% on F1); and the lowest mode of the waves that double the cell, at Z, is 45 cm⁻¹, moving the atoms mostly perpendicular to c, with 45% of its kinetic energy on Mn, 36% on F (24% on F2 and 12% on F1) and 20% on Fe. A mode can be low because its atoms are heavy, so these shares needn't show which atom is held most loosely.", "At 600 K its phonons are strongly damped. Heat then also shifts their frequencies, which is left out, and can change the value by a third or more.", "A separate calculation of its harmonic spectrum, by frozen waves, found no imaginary mode at its own wavevectors."]}, "run_times": {"this_property": ["Drawing of randomly displaced supercells: 2 s on 4 vCPUs (AMD EPYC).", "r²SCAN+U single point, 70 runs (spin-polarised): from 32 s (54 atoms, 6 k-points) to 5.6 min (90 atoms, 2×2×2 k-mesh) on 16 vCPUs, summing to 93 min.", "PBEsol+U single point, 5 runs (18 atoms, spin-polarised): from 8 s (32 k-points, light settings) to 30 s (192 k-points) on 4 vCPUs (AMD EPYC), summing to 80 s.", "PBEsol+U search for the lowest filling of the orbitals, 2 runs (18 atoms, 18 k-points, spin-polarised, light settings): 12 to 30 s each on 4 vCPUs (AMD EPYC).", "PBEsol+U relaxation (18 atoms, 75 k-points, spin-polarised, 5 steps): 12 s on 16 vCPUs (AMD EPYC).", "PBEsol+U single point with band energies, 2 runs (18 atoms, 192 k-points, spin-polarised): 11 s (bands at 9 k-points) and 16 s (bands at 66 k-points) on 16 vCPUs (AMD EPYC).", "PBEsol+U DFPT permittivity and Born charges with their ground state (18 atoms, 64 k-points, further k-points of its own for the field's response, spin-polarised): 2.0 min on 16 vCPUs (AMD EPYC).", "phono3py and FourPhonon, phonon Boltzmann transport with three-phonon scattering and randomly sampled four-phonon processes, after a fit of force constants to given forces (18 atoms, 405 three-phonon q-points): 2.9 min on 16 vCPUs (AMD EPYC).", "Together these used 26 vCPU-hours."]}}